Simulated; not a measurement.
{"formula": "Mg10Zn3Ga3", "space_group": "P-62m", "property": "relaxed structure and formation energy", "method": {"name": "r²SCAN", "program": "dft", "known_error": "On alloys and other crystals with few anions or none in our tests, it missed measured formation enthalpies by 0.05 eV per atom and volumes by 1.5% on average. Its competing phases and elements may have used any of our builds. Put on one zero, their energies agreed within 0.13 meV per atom in nine of ten, but about one magnetic run in fifty ended in another state."}, "notes": ["A learned potential took the relaxation's first steps, and DFT finished it. No distortion of lower symmetry was looked for, except any that an order of spins or orbitals brings, so the crystal may be unstable against one.", "The hull is built from a list of measured and predicted phases of these elements, in the same method. Most of those were relaxed by a learned potential and then loosely by DFT, which in a few left the potential's cell as it was.", "The states at the Fermi level are averaged over about 0.1 eV.", "A label such as Mg1 counts that element's sites, in the structure's order.", "The formation energy is relative to hcp Mg, hcp Zn and α-Ga.", "Our list of phases has no other structure of this formula, so none was compared."], "structure": {"cell": {"a": 7.994, "c": 5.662}, "sites": [["Mg", "3f", 0.2454, 0, 0], ["Mg", "3g", 0.7467, 0, 0.5], ["Mg", "4h", "1/3", "2/3", 0.2502], ["Zn", "3f", 0.6, 0, 0], ["Ga", "3g", 0.3928, 0, 0.5]], "relaxed_in": "r²SCAN", "before_relaxation": {"source": "a calculated one from the Alexandria database", "space_group": "P-62m", "cell": {"a": 8.044, "c": 5.747}, "sites": [["Mg", "3f", 0.2385, 0, 0], ["Mg", "3g", 0.7552, 0, 0.5], ["Mg", "4h", "1/3", "2/3", 0.2503], ["Zn", "3f", 0.6, 0, 0], ["Ga", "3g", 0.3962, 0, 0.5]]}}, "values": {"formation_energy_eV_per_atom": -0.097, "energy_above_hull_meV_per_atom": 42, "cohesive_energy_eV_per_atom": 1.97, "band_gap_eV": 0.0, "states_at_fermi_level_per_eV_per_atom": 0.34, "unenhanced_sommerfeld_coefficient_mJ_per_K2_per_mol_of_atoms": 0.81, "density_g_per_cm3": 3.44, "volume_Å3_per_atom": 19.58, "magnetic_order": "none", "dimensions_of_bonding": 3, "is_polar": false, "nearest_neighbours_Å": {"Mg–Ga": 2.76, "Mg–Zn": 2.79}, "neighbours": {"Mg1": "3 Zn (2 at 2.79 and 1 at 2.84 Å), 2 Ga at 3.07 Å and 10 Mg (4 at 3.39, 2 at 3.40 and 4 at 3.46 Å)", "Mg2": "3 Ga (2 at 2.76 and 1 at 2.83 Å), 2 Zn at 3.06 Å and 10 Mg (4 at 3.35, 4 at 3.46 and 2 at 3.51 Å)", "Mg3": "3 Zn at 2.82 Å, 8 Mg (2 at 2.83, 3 at 3.35 and 3 at 3.39 Å) and 3 Ga at 2.84 Å", "Zn": "9 Mg at 2.79 to 3.06 Å and 2 Ga at 3.28 Å", "Ga": "9 Mg at 2.76 to 3.07 Å and 2 Zn at 3.28 Å"}, "lowest_mixture_of_other_formulas": [{"formula": "Mg5Ga2", "space_group": "Ibam", "share_of_atoms": 0.656, "formation_energy_eV_per_atom": -0.142, "structure_is_from": "the Materials Project"}, {"formula": "MgZn2", "space_group": "P6_3/mmc", "share_of_atoms": 0.281, "formation_energy_eV_per_atom": -0.165, "structure_is_from": "the Materials Project"}, {"formula": "Mg", "share_of_atoms": 0.062}], "energy_above_that_mixture_meV_per_atom": 42}, "notes_on_the_results": {"notes": ["The relaxed crystal is itself among the listed phases, one from Alexandria.", "No moments survive from a start with parallel spins."]}, "run_times": {"relaxation_and_ground_state": ["The learned potential PET-MAD, first guess at the structure, which DFT may not use (16 atoms): 11 s on 4 vCPUs (AMD EPYC).", "r²SCAN single point, 4 runs (16 atoms): from 16 s (175 k-points, light settings) to 54 s (175 k-points, spin-polarised, light settings) on 4 vCPUs (Intel Xeon 6975P-C), summing to 2.1 min.", "r²SCAN relaxation (16 atoms, 175 k-points, 4 steps): 22 s on 4 vCPUs (AMD EPYC 9R45).", "r²SCAN single point with band energies (16 atoms, 175 k-points, bands at 96 k-points): 54 s on 4 vCPUs (Intel Xeon 6975P-C).", "Together these used 14 vCPU-minutes."]}}